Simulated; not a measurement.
{"formula": "C20H34N6NiO4", "space_group": "P-1", "property": "band gap and magnetic moments under pressure", "method": {"name": "r²SCAN+rVV10, from cells of slightly less and more volume with the shape and atoms relaxed, at 0 K", "program": "dft", "known_error": "In our tests of r²SCAN on nine mostly stiff crystals without moments, the gap's dE/d ln V was on average 1.0 eV from the measured one and its dE/dP 7 meV per GPa, though a soft crystal's error per GPa can be many times that, and those tests say nothing of a magnet's slopes."}, "notes": ["Its molecules, chains or layers are only weakly bound to one another, so the modulus, and any slope per GPa, is rough.", "The remaining notes are on the crystal's structure and ground state.", "Without a U, the gap in r²SCAN+rVV10 of a compound with moments on an open d shell can be several times too narrow.", "r²SCAN+rVV10 can choose the wrong magnetic order, or give one to a crystal that really has none."], "caution": "The crystal's structure or ground state is in some doubt; see the notes after the results.", "structure": {"cell": {"a": 7.185, "b": 8.227, "c": 9.701, "alpha": 104.33, "beta": 96.11, "gamma": 106.98}, "sites": [["N", "2i", 0.0878, 0.2729, 0.072], ["N", "2i", 0.0768, 0.726, 0.7201], ["N", "2i", 0.202, 0.0369, 0.865], ["H", "2i", -0.021, 0.3009, 0.0138], ["H", "2i", -0.0078, 0.9286, 0.6731], ["H", "2i", 0.128, 0.4932, 0.2534], ["H", "2i", 0.0964, 0.3919, 0.6149], ["H", "2i", 0.1362, 0.2382, 0.7967], ["H", "2i", 0.2245, 0.3267, 0.2856], ["H", "2i", 0.245, 0.6342, 0.8571], ["H", "2i", 0.2431, 0.534, 0.5302], ["H", "2i", 0.2345, 0.9309, 0.6482], ["H", "2i", 0.3128, 0.4788, 0.0288], ["H", "2i", 0.3235, 0.0164, 0.9122], ["H", "2i", 0.3581, 0.4542, 0.6584], ["H", "2i", 0.3813, 0.7706, 0.7645], ["H", "2i", 0.3927, 0.3224, 0.0944], ["H", "2i", 0.3937, 0.2697, 0.8291], ["H", "2i", 0.3881, 0.218, 0.4093], ["H", "2i", 0.4121, 0.6928, 0.3416], ["Ni", "1a", 0, 0, 0], ["C", "2i", 0.0991, 0.3497, 0.2291], ["C", "2i", 0.1254, 0.9063, 0.7178], ["C", "2i", 0.2351, 0.5012, 0.6322], ["C", "2i", 0.2424, 0.6632, 0.7523], ["C", "2i", 0.2558, 0.2252, 0.8684], ["C", "2i", 0.2728, 0.8937, 0.2064], ["C", "2i", 0.2746, 0.3379, 0.0228], ["C", "2i", 0.3874, 0.9491, 0.3596], ["C", "2i", 0.4368, 0.1227, 0.4496], ["C", "2i", 0.4512, 0.8272, 0.412], ["O", "2i", 0.2309, 0.0152, 0.1637], ["O", "2i", 0.229, 0.7344, 0.1336]], "relaxed_in": "r²SCAN+rVV10", "starting_structure": "a measured one from the Crystallography Open Database"}, "values": {"gap_slope_with_pressure_meV_per_GPa": -140, "gap_slope_with_log_volume_eV": 2.01, "least_direct_gap_slope_with_log_volume_eV": 1.94, "log_moment_slope_with_log_volume": null, "hydrostatic_bulk_modulus_GPa": 14.4}, "ground_state": {"method": "r²SCAN+rVV10", "program": "dft", "energy_above_hull_meV_per_atom": 131, "band_gap_eV": 1.48, "magnetic_order": "ferromagnetic", "kind_of_order_is_decided_in_this_method": false}, "notes_on_the_results": {"notes": ["With 2% less and more volume (steps of 0.02 in ln V), and the shape and atoms relaxed, in the same magnetic order, the pressure changes by +0.32 and −0.26 GPa, which is a bulk modulus of 14.4 GPa. Each 1% of volume changes a by 0.58%, b by 0.33% and c by 0.12%, and the angles too.", "The r²SCAN+rVV10 gap changes by −41 meV when squeezed and by +39 meV when stretched, so dE/d ln V is 2.01 eV and dE/dP is −139.7 meV per GPa.", "The least direct gap changes by −39 meV when squeezed and by +38 meV when stretched, so its dE/d ln V is 1.94 eV and its dE/dP is −134.7 meV per GPa.", "The moments are too weak for a slope, at 0.033 μB per atom. From the squeezed cell to the stretched one, the integral of the spin density's size is 0.033, 0.033 and 0.033 μB per atom.", "The remaining notes are on the crystal's structure and ground state.", "Its volume ends 7% smaller than in the measured structure from which it began. The calculation leaves out thermal and zero-point expansion.", "The magnetic order is undecided, since the lowest states are too close to rank with confidence. The spins lie 7.2 Å or more apart and hardly couple, so they would be paramagnetic at all but the lowest temperatures."]}, "run_times": {"this_property": ["r²SCAN+rVV10 relaxation in a fixed cell, 11 runs (65 atoms, 80 k-points, spin-polarised): from 45 s (1 step) to 3.4 min (8 steps) on 16 vCPUs (AMD EPYC), summing to 21 min.", "r²SCAN+rVV10 single point with band energies, 3 runs (65 atoms, 80 k-points, bands at 54 k-points, spin-polarised): 35 to 51 s each on 16 vCPUs (AMD EPYC), summing to 2.0 min.", "Together these used 6.1 vCPU-hours."]}}